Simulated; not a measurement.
{"formula": "Sc3InSe", "space_group": "P2_1/m", "property": "plasma frequency and Fermi velocity", "method": {"name": "r²SCAN", "program": "The DFT code and BoltzTraP2 26.3.1", "known_error": "In our tests on 28 metals, its plasma frequencies missed the measured ones by 13% in the median and were mostly too high, most of all in the magnets Fe and FeSn, at 1.7 and 2.6 times the measured."}, "notes": ["BoltzTraP2 interpolated the bands from 970 irreducible k-points. The sums over the Fermi surface are at 300 K, without spin–orbit coupling. The plasma frequency is Drude's, unscreened. All electrons are taken to have one mean free path λ, which isn't calculated. Correlations that make electrons heavier are left out.", "These are the figures of the magnetic order that is given, and can change much with that order."], "caution": "The crystal's structure or ground state is in some doubt; see the notes after the results.", "values": {"plasma_frequency_eV": 1.89, "rms_fermi_velocity_1e5_m_per_s": 2.33, "resistivity_times_mean_free_path_1e-16_ohm_m2": 33.5, "lowest_plasma_frequency_eV": 1.3, "highest_plasma_frequency_eV": 2.6, "resistivity_times_mean_free_path_along_best_axis_1e-16_ohm_m2": 17.8, "resistivity_times_mean_free_path_along_worst_axis_1e-16_ohm_m2": 72.5}, "structure": {"cell": {"a": 6.541, "b": 4.045, "c": 8.526, "beta": 100.5}, "sites": [["Sc", "2e", 0.0309, 0.25, 0.1987], ["Sc", "2e", 0.5395, 0.25, 0.1811], ["Sc", "2e", 0.6614, 0.25, 0.5825], ["In", "2e", 0.1631, 0.25, 0.6127], ["Se", "2e", 0.7394, 0.25, 0.9206]], "relaxed_in": "r²SCAN", "starting_structure": "a calculated one from the Alexandria database"}, "ground_state": {"method": "r²SCAN", "program": "dft", "energy_above_hull_meV_per_atom": 107, "magnetic_order": "antiferromagnetic", "kind_of_order_is_decided_in_this_method": false}, "notes_on_the_results": {"notes": ["The plasma frequency is 2.60 eV along b, 1.50 at 5° from a and 1.30 at 5° from the normal to the ab plane, with a root mean square of 1.89. On their own k-mesh, these sums have 0.56 states per eV and atom at the Fermi level.", "The resistivity times λ is 17.8 × 10⁻¹⁶ Ω m² along b, 51.3 at 3° from the normal to the bc plane and 72.5 at 3° from c, with a harmonic mean of 33.5.", "The remaining notes are on the crystal's structure and ground state.", "The magnetic order is undecided, since the lowest states are too close to rank with confidence. DFT often gives a metal weak moments that the real one lacks, so this one's may not be real."]}, "run_times": {"this_property": ["r²SCAN single point with band energies, 8 runs (20 atoms, 196 k-points, spin-polarised): from 46 s (bands at 56 k-points) to 2.6 min (bands at 320 k-points) on 16 vCPUs (AMD EPYC), summing to 17 min.", "BoltzTraP2, band interpolation and Boltzmann transport, 4 runs (20 atoms, 26 bands): from 5 s (56 irreducible k-points) to 9 s (970 irreducible k-points) on 4 vCPUs (Intel Xeon), summing to 25 s.", "Together these used 4.6 vCPU-hours."]}}